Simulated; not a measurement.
{"formula": "Fe3(SO4)4·14H2O", "space_group": "P-1", "property": "electric field gradients and quadrupole couplings", "method": {"name": "r²SCAN+U+rVV10 (U = 2.5 eV on Fe)", "program": "dft", "known_error": "In our tests on 74 crystals, none a known magnet or with a U, 83 quadrupole couplings lay typically 10% from the measured ones, but small ones can be far off, and in four salts with nearly degenerate d orbitals Fe's Mössbauer splittings were mostly 1.6 to 3 times too large."}, "notes": ["The gradients are for atoms at rest. Vzz is the tensor's principal value of largest size. A coupling is the size of eQVzz/h, for the isotope's tabulated quadrupole moment Q (Stone, IAEA, INDC(NDS)-0833, 2021). A site's number counts its element's sites in the structure's order.", "The gradients are those of the magnetic state, whose order, uneven filling of the orbitals or slight distortion can give a site a gradient or an asymmetry that the structure's symmetry forbids. Where it makes a site's atoms differ, the largest is given. An NQR line leaves out the hyperfine field of that order, which would split it.", "Our tests had no ²H. Where water or a CH₃, NH₃ or NH₄ group turns, a measured coupling is an average, and can be far smaller.", "The remaining notes are on the crystal's structure and ground state.", "In our tests on oxides, the gap in r²SCAN with a U missed measured ones by 0.5 eV on average, and was about as often too wide as too narrow.", "r²SCAN+U+rVV10 can choose the wrong magnetic order, or give one to a crystal that really has none."], "caution": "Some of these results are doubtful; see the notes after them.", "values": {"sites": {"Fe1": {"Vzz_1e21_V_per_m2": 17.4, "asymmetry": 0.96}, "Fe2": {"Vzz_1e21_V_per_m2": 1.15, "asymmetry": 0.55}, "H1": {"Vzz_1e21_V_per_m2": 3.7, "asymmetry": 0.14, "isotope": "2H", "quadrupole_coupling_size_MHz": 0.256, "highest_NQR_line_MHz": 0.201}, "H2": {"Vzz_1e21_V_per_m2": 2.77, "asymmetry": 0.12, "isotope": "2H", "quadrupole_coupling_size_MHz": 0.191, "highest_NQR_line_MHz": 0.149}, "H3": {"Vzz_1e21_V_per_m2": 2.77, "asymmetry": 0.15, "isotope": "2H", "quadrupole_coupling_size_MHz": 0.192, "highest_NQR_line_MHz": 0.151}, "H4": {"Vzz_1e21_V_per_m2": 3.95, "asymmetry": 0.11, "isotope": "2H", "quadrupole_coupling_size_MHz": 0.273, "highest_NQR_line_MHz": 0.212}, "H5": {"Vzz_1e21_V_per_m2": 3.54, "asymmetry": 0.14, "isotope": "2H", "quadrupole_coupling_size_MHz": 0.244, "highest_NQR_line_MHz": 0.192}, "H6": {"Vzz_1e21_V_per_m2": 3.53, "asymmetry": 0.12, "isotope": "2H", "quadrupole_coupling_size_MHz": 0.244, "highest_NQR_line_MHz": 0.19}, "H7": {"Vzz_1e21_V_per_m2": 3.42, "asymmetry": 0.14, "isotope": "2H", "quadrupole_coupling_size_MHz": 0.236, "highest_NQR_line_MHz": 0.186}, "H8": {"Vzz_1e21_V_per_m2": 3.44, "asymmetry": 0.13, "isotope": "2H", "quadrupole_coupling_size_MHz": 0.238, "highest_NQR_line_MHz": 0.186}, "H9": {"Vzz_1e21_V_per_m2": 2.98, "asymmetry": 0.14, "isotope": "2H", "quadrupole_coupling_size_MHz": 0.206, "highest_NQR_line_MHz": 0.162}, "H10": {"Vzz_1e21_V_per_m2": 3.13, "asymmetry": 0.12, "isotope": "2H", "quadrupole_coupling_size_MHz": 0.216, "highest_NQR_line_MHz": 0.169}, "H11": {"Vzz_1e21_V_per_m2": 2.97, "asymmetry": 0.18, "isotope": "2H", "quadrupole_coupling_size_MHz": 0.206, "highest_NQR_line_MHz": 0.163}, "H12": {"Vzz_1e21_V_per_m2": 3.58, "asymmetry": 0.14, "isotope": "2H", "quadrupole_coupling_size_MHz": 0.247, "highest_NQR_line_MHz": 0.194}, "H13": {"Vzz_1e21_V_per_m2": 3.92, "asymmetry": 0.13, "isotope": "2H", "quadrupole_coupling_size_MHz": 0.271, "highest_NQR_line_MHz": 0.212}, "H14": {"Vzz_1e21_V_per_m2": 2.95, "asymmetry": 0.15, "isotope": "2H", "quadrupole_coupling_size_MHz": 0.204, "highest_NQR_line_MHz": 0.16}, "S1": {"Vzz_1e21_V_per_m2": 1.98, "asymmetry": 0.26, "isotope": "33S", "quadrupole_coupling_size_MHz": 3.32, "highest_NQR_line_MHz": 1.68}, "S2": {"Vzz_1e21_V_per_m2": 2.61, "asymmetry": 0.57, "isotope": "33S", "quadrupole_coupling_size_MHz": 4.37, "highest_NQR_line_MHz": 2.3}, "O1": {"Vzz_1e21_V_per_m2": 13.5, "asymmetry": 0.25, "Vzz_axis": "towards a neighbouring S", "isotope": "17O", "quadrupole_coupling_size_MHz": 8.34, "highest_NQR_line_MHz": 2.47}, "O2": {"Vzz_1e21_V_per_m2": 13.3, "asymmetry": 0.08, "Vzz_axis": "towards a neighbouring S", "isotope": "17O", "quadrupole_coupling_size_MHz": 8.21, "highest_NQR_line_MHz": 2.46}, "O3": {"Vzz_1e21_V_per_m2": -14.4, "asymmetry": 0.67, "Vzz_axis": "at 90° to the line to its nearest atom, an H", "isotope": "17O", "quadrupole_coupling_size_MHz": 8.93, "highest_NQR_line_MHz": 2.49}, "O4": {"Vzz_1e21_V_per_m2": -14.8, "asymmetry": 0.7, "Vzz_axis": "at 87° to the line to its nearest atom, an H", "isotope": "17O", "quadrupole_coupling_size_MHz": 9.13, "highest_NQR_line_MHz": 2.54}, "O5": {"Vzz_1e21_V_per_m2": -10.8, "asymmetry": 0.71, "Vzz_axis": "at 82° to the line to its nearest atom, an H", "isotope": "17O", "quadrupole_coupling_size_MHz": 6.65, "highest_NQR_line_MHz": 1.85}, "O6": {"Vzz_1e21_V_per_m2": 13.3, "asymmetry": 0.09, "Vzz_axis": "towards a neighbouring S", "isotope": "17O", "quadrupole_coupling_size_MHz": 8.23, "highest_NQR_line_MHz": 2.46}, "O7": {"Vzz_1e21_V_per_m2": 13.4, "asymmetry": 0.24, "Vzz_axis": "towards a neighbouring S", "isotope": "17O", "quadrupole_coupling_size_MHz": 8.29, "highest_NQR_line_MHz": 2.46}, "O8": {"Vzz_1e21_V_per_m2": 14.1, "asymmetry": 0.21, "Vzz_axis": "towards a neighbouring S", "isotope": "17O", "quadrupole_coupling_size_MHz": 8.73, "highest_NQR_line_MHz": 2.6}, "O9": {"Vzz_1e21_V_per_m2": -13.9, "asymmetry": 0.53, "Vzz_axis": "at 86° to the line to its nearest atom, an H", "isotope": "17O", "quadrupole_coupling_size_MHz": 8.58, "highest_NQR_line_MHz": 2.45}, "O10": {"Vzz_1e21_V_per_m2": -15.0, "asymmetry": 0.7, "Vzz_axis": "at 87° to the line to its nearest atom, an H", "isotope": "17O", "quadrupole_coupling_size_MHz": 9.29, "highest_NQR_line_MHz": 2.58}, "O11": {"Vzz_1e21_V_per_m2": 13.1, "asymmetry": 0.19, "Vzz_axis": "towards a neighbouring S", "isotope": "17O", "quadrupole_coupling_size_MHz": 8.13, "highest_NQR_line_MHz": 2.42}, "O12": {"Vzz_1e21_V_per_m2": -14.3, "asymmetry": 0.52, "Vzz_axis": "at 90° to the line to its nearest atom, an H", "isotope": "17O", "quadrupole_coupling_size_MHz": 8.85, "highest_NQR_line_MHz": 2.53}, "O13": {"Vzz_1e21_V_per_m2": -12.7, "asymmetry": 0.6, "Vzz_axis": "at 82° to the line to its nearest atom, an H", "isotope": "17O", "quadrupole_coupling_size_MHz": 7.85, "highest_NQR_line_MHz": 2.22}, "O14": {"Vzz_1e21_V_per_m2": 14.2, "asymmetry": 0.16, "Vzz_axis": "towards a neighbouring S", "isotope": "17O", "quadrupole_coupling_size_MHz": 8.78, "highest_NQR_line_MHz": 2.62}, "O15": {"Vzz_1e21_V_per_m2": 13.4, "asymmetry": 0.08, "Vzz_axis": "towards a neighbouring S", "isotope": "17O", "quadrupole_coupling_size_MHz": 8.29, "highest_NQR_line_MHz": 2.48}}}, "structure": {"cell": {"a": 6.376, "b": 6.274, "c": 14.911, "alpha": 86.6, "beta": 91.9, "gamma": 79.69}, "sites": [["Fe", "1a", 0, 0, 0], ["Fe", "2i", 0.3974, 0.3501, 0.3175], ["H", "2i", 0.0033, 0.7489, 0.1643], ["H", "2i", 0.022, 0.3836, 0.2363], ["H", "2i", 0.0881, 0.141, 0.2773], ["H", "2i", 0.1656, 0.2567, 0.1165], ["H", "2i", 0.1959, 0.3422, 0.0158], ["H", "2i", 0.2306, 0.8123, 0.1473], ["H", "2i", 0.1902, 0.3124, 0.4763], ["H", "2i", 0.2479, 0.4996, 0.6213], ["H", "2i", 0.2848, 0.0822, 0.4435], ["H", "2i", 0.2966, 0.9904, 0.6766], ["H", "2i", 0.3047, 0.6825, 0.5521], ["H", "2i", 0.3454, 0.7301, 0.9463], ["H", "2i", 0.3927, 0.9644, 0.9185], ["H", "2i", 0.4773, 0.0468, 0.7413], ["S", "2i", 0.0921, 0.7732, 0.3853], ["S", "2i", 0.3719, 0.3986, 0.8368], ["O", "2i", 0.0251, 0.0305, 0.6658], ["O", "2i", 0.0551, 0.3606, 0.5782], ["O", "2i", 0.0857, 0.8209, 0.1222], ["O", "2i", 0.1123, 0.2619, 0.0546], ["O", "2i", 0.1464, 0.2619, 0.2465], ["O", "2i", 0.1742, 0.4107, 0.7806], ["O", "2i", 0.2277, 0.8345, 0.4581], ["O", "2i", 0.2337, 0.6466, 0.3208], ["O", "2i", 0.2934, 0.2385, 0.4358], ["O", "2i", 0.3123, 0.8838, 0.9578], ["O", "2i", 0.3323, 0.4504, 0.9294], ["O", "2i", 0.3462, 0.6011, 0.6109], ["O", "2i", 0.4529, 0.9652, 0.6881], ["O", "2i", 0.4958, 0.5634, 0.7987], ["O", "2i", 0.5006, 0.1772, 0.8332]], "relaxed_in": "r²SCAN+U+rVV10 (U = 2.5 eV on Fe)", "starting_structure": "a measured one from the Crystallography Open Database"}, "ground_state": {"method": "r²SCAN+U+rVV10", "program": "dft", "energy_above_hull_meV_per_atom": 2, "magnetic_order": "ferromagnetic", "kind_of_order_is_decided_in_this_method": false}, "notes_on_the_results": {"notes": ["By Löwdin's projections, O10's p orbital along the axis of Vzz holds 1.96 electrons, and the two across it 1.58 each on average; O3's p orbital along the axis of Vzz holds 1.96 electrons, and the two across it 1.59 each on average; O4's p orbital along the axis of Vzz holds 1.96 electrons, and the two across it 1.58 each on average. These counts move charge from anions to cations, so they compare only between sites with like neighbours, and to about 0.03 electron. In our tests such counts followed large changes of a gradient, but not always those of about 10%.", "Where the asymmetry is near 1, Vzz's sign and axis say little.", "The remaining notes are on the crystal's structure and ground state.", "The magnetic order is undecided, since the lowest states are too close to rank with confidence.", "The electrons with a U may settle in several states, and this is the lowest that a search found in this cell."]}, "run_times": {"this_property": ["r²SCAN+U+rVV10 single point with electric field gradients (65 atoms, 72 k-points, spin-polarised): 7.0 min on 16 vCPUs (Intel Xeon).", "r²SCAN+U+rVV10 single point (65 atoms, 72 k-points, spin-polarised): 10 min on 16 vCPUs (Intel Xeon).", "Together these used 4.6 vCPU-hours."]}}